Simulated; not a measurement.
{"formula": "LaCdTl", "space_group": "P6_3/mmc", "property": "shifts of the vibrations at Γ with pressure", "method": {"name": "harmonic modes at Γ, from force constants by displacements in r²SCAN, in cells with 2% less and more volume, with the shape and atoms relaxed, in the same magnetic order", "program": "The DFT code, with our own scripts for the modes and their slopes", "known_error": "In our only test on a metal, Sb, the slope was nearly twice the measured one, while in 14 insulators without moments, half of 62 measured slopes, all under 10 cm⁻¹ per GPa, were met within 0.4."}, "notes": ["A Grüneisen parameter is −d ln ν/d ln V, and a slope is that times the frequency over the bulk modulus, both at zero pressure and 0 K.", "A line whose frequency is imaginary or zero is given no shift.", "Under 50 cm⁻¹ neither a Grüneisen parameter nor a slope counts as a value, since a small error in the forces can change them much.", "In our tests, two codes' Grüneisen parameters differed by up to 0.15 for lines above 170 cm⁻¹, and mostly by up to 0.4 for those from 90 to 150, and none under 90 was compared. For a line near 90 cm⁻¹ that pressure softens fast, they were −5.9 and −4.4.", "A negative frequency is an imaginary one.", "The k-points can move a metal's low modes far: in our tests a denser mesh raised one by half in one metal, and made a large imaginary one real in another.", "The vibrations are calculated without spin–orbit coupling, which can shift them with such heavy atoms.", "The remaining notes are on the crystal's structure and ground state.", "A real form can lie above another if it is made at high pressure or temperature. DFT can also misrank two forms, as r²SCAN puts rutile above anatase, and hcp Co above bcc."], "caution": "Some of these results are doubtful; see the notes after them.", "values": {"highest_mode_slope_cm-1_per_GPa": null, "highest_mode_gruneisen_parameter": null, "least_gruneisen_parameter_of_modes_from_50_cm-1": null, "modes": [{"frequency_cm-1": -76, "symmetry": "A2u", "allowed_in": "infrared", "gruneisen_parameter": null, "slope_cm-1_per_GPa": null, "kinetic_energy_and_motion": "Cd 56%, Tl 43%"}, {"frequency_cm-1": 30, "symmetry": "B1g", "allowed_in": "neither Raman nor infrared", "gruneisen_parameter": null, "slope_cm-1_per_GPa": null, "kinetic_energy_and_motion": "Cd 86%"}, {"frequency_cm-1": 37, "symmetry": "B1g", "allowed_in": "neither Raman nor infrared", "gruneisen_parameter": null, "slope_cm-1_per_GPa": null, "kinetic_energy_and_motion": "Tl 86%"}, {"frequency_cm-1": 59, "symmetry": "E2g", "allowed_in": "Raman", "gruneisen_parameter": null, "slope_cm-1_per_GPa": null, "kinetic_energy_and_motion": "Tl 68%, Cd 32%"}, {"frequency_cm-1": 84, "symmetry": "E2u", "allowed_in": "neither Raman nor infrared", "gruneisen_parameter": null, "slope_cm-1_per_GPa": null, "kinetic_energy_and_motion": "La 100%"}, {"frequency_cm-1": 84, "symmetry": "A2u", "allowed_in": "infrared", "gruneisen_parameter": null, "slope_cm-1_per_GPa": null, "kinetic_energy_and_motion": "La 68%, Cd 19%"}, {"frequency_cm-1": 102, "symmetry": "E1u", "allowed_in": "infrared", "gruneisen_parameter": null, "slope_cm-1_per_GPa": null, "kinetic_energy_and_motion": "La 69%, Tl 26%"}, {"frequency_cm-1": 124, "symmetry": "B2u", "allowed_in": "neither Raman nor infrared", "gruneisen_parameter": null, "slope_cm-1_per_GPa": null, "kinetic_energy_and_motion": "La 100%"}, {"frequency_cm-1": 139, "symmetry": "E1u", "allowed_in": "infrared", "gruneisen_parameter": null, "slope_cm-1_per_GPa": null, "kinetic_energy_and_motion": "Cd 70%, Tl 29%"}, {"frequency_cm-1": 139, "symmetry": "E2g", "allowed_in": "Raman", "gruneisen_parameter": null, "slope_cm-1_per_GPa": null, "kinetic_energy_and_motion": "Cd 68%, Tl 32%"}], "bulk_modulus_GPa": 51, "percent_change_of_axes_for_1_percent_of_volume": {"a": 0.18, "c": 0.63}}, "structure": {"cell": {"a": 5.012, "c": 7.811}, "sites": [["La", "2a", 0, 0, 0], ["Cd", "2c", "1/3", "2/3", 0.25], ["Tl", "2d", "1/3", "2/3", 0.75]], "relaxed_in": "r²SCAN", "starting_structure": "a calculated one from the Materials Project"}, "ground_state": {"method": "r²SCAN", "program": "dft", "energy_above_hull_meV_per_atom": 57, "magnetic_order": "ferromagnetic"}, "notes_on_the_results": {"notes": ["If it's really a metal, free electrons largely hide the infrared lines.", "An imaginary frequency means that in r²SCAN the crystal would distort along that vibration. Moving the atoms along the vibration at 76i cm⁻¹ would lower the space group to P6_3mc.", "No shift counts as a value, since the structure is unstable as calculated.", "Its harmonic spectrum, by frozen waves, has a mode of 77i cm⁻¹ at Γ, so the crystal may distort at 0 K, and all of this is for the undistorted structure. r²SCAN can invent an imaginary mode in a magnetic metal: in our test it gave a stable ferromagnet (hcp Co) a large one, in two programs.", "The remaining notes are on the crystal's structure and ground state.", "The crystal lies 57 meV per atom above another structure of this formula, one from OQMD in space group P6_3mc.", "DFT often gives a metal weak moments that the real one lacks, so this one's may not be real."]}, "run_times": {"this_property": ["r²SCAN relaxation in a fixed cell, 5 runs (6 atoms, 700 k-points, spin-polarised, 1 step): 11 to 20 s each on 16 vCPUs (AMD EPYC), summing to 74 s.", "r²SCAN finite-difference Γ-point phonons with their ground state, 3 runs (6 atoms, 700 k-points, spin-polarised): 2.7 to 6.7 min each on 16 vCPUs (Intel Xeon), summing to 15 min.", "Together these used 4.3 vCPU-hours."]}}